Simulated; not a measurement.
{"formula": "LaRh2", "space_group": "Fd-3m", "property": "an error bar on a formation energy", "method": {"name": "BEEF-vdW's ensemble, starting from the crystal as relaxed in r²SCAN", "program": "VASP 6.6.1", "settings": {"compare": "elements"}, "run_in": "BEEF-vdW", "as_run": ["Energies in BEEF-vdW, by VASP. Each spread is one standard deviation over its ensemble of functionals, with the structures and densities held.", "The crystal was relaxed again in BEEF-vdW, without spin, as its ground state had no moments, and its volume grew by 3.6%."], "by_quantity": ["formation energy: BEEF-vdW, with its ensemble's spread"], "in_general": "The crystal, its elements and competing phases are relaxed in BEEF-vdW, which has an ensemble of variants (Wellendorff et al., 2012). All variants are GGAs with the same dispersion, so their spread misses shared errors. Of our 124 nonmagnetic compounds, 65% had a measured enthalpy within one spread. BEEF-vdW's formation enthalpies averaged 0.18 eV per atom too shallow for insulators, 0.12 for carbides, nitrides and borides, and about right for intermetallics. VASP gives the energies, their parts, forces and stresses, and ASE makes the ensemble's members from the parts. Our own scripts step the structures to their minima, take differences between phases, and work out the members' spread and shares."}, "notes": ["Energies in BEEF-vdW, by VASP. Each spread is one standard deviation over its ensemble of functionals, with the structures and densities held.", "It wasn't set against any competing phase."], "values": {"formation_energy_in_BEEF-vdW_in_eV_per_atom": -0.716, "spread_of_the_formation_energy_over_BEEF-vdW's_ensemble_in_eV_per_atom": 0.098}, "structure": {"origin_choice": 2, "cell": {"a": 7.651}, "sites": [["La", "8a", 0.125, 0.125, 0.125], ["Rh", "16d", 0.5, 0.5, 0.5]], "relaxed_in": "r²SCAN", "starting_structure": "a measured one from the Crystallography Open Database"}, "notes_on_the_results": {"notes": ["The crystal was relaxed again in BEEF-vdW, without spin, as its ground state had no moments, and its volume grew by 3.6%.", "Formation energy: −0.716 eV per atom, with a spread of 0.098, from double hcp La (space group P6_3/mmc) and fcc Rh (space group Fm-3m)."], "on_the_method": {"uncertainty_of_the_calculation": {"formation energy": "0.1 eV per atom"}}}, "run_times": {"this_calculation": ["VASP, BEEF-vdW single point, 2 runs (6 atoms): 36 s (4×4×4 k-mesh, light settings) and 95 s (432 k-points) on 16 vCPUs (AMD EPYC).", "The learned potential PET-OMat, finite-difference Hessian to precondition DFT's relaxation (6 atoms): 7 s on 4 vCPUs (AMD EPYC).", "VASP, BEEF-vdW relaxation (6 atoms, 6×6×6 k-mesh, 3 steps): 97 s on 16 vCPUs (AMD EPYC).", "VASP, BEEF-vdW single point with its error ensemble, 3 runs: from 28 s (1 atom, 20×20×20 k-mesh) to 2.0 min (4 atoms, 980 k-points) on 16 vCPUs (AMD EPYC), summing to 3.6 min.", "Together these used 2.0 vCPU-hours."]}}